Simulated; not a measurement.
{"formula": "MgHg4S5", "space_group": "P3m1", "property": "lattice thermal conductivity", "of": {"temperature_K": 600}, "method": {"name": "the phonons' Boltzmann equation with three-phonon, four-phonon and isotope scattering, and wave-like tunnelling between branches, on forces from r²SCAN+rVV10", "program": "The DFT code, phono3py 4.13 and FourPhonon 1.3, with our own scripts for the force constants", "known_error": "In our tests near 300 K, some in PBEsol, crystals that were too anharmonic for this method or had imaginary modes came out at 0.3 to 4 times the measured value."}, "notes": ["Mg and Hg are ordered here on sites with like surroundings, over which a real sample may mix them at random. The conductivity is the ordered model's. Scattering by disorder is left out, so the disordered alloy's may be several times lower, above all where it mixes unlike masses.", "An element's sites are numbered in the order in which the structure lists them.", "Wavevectors q are in the reciprocal axes of the conventional cell.", "The values leave out spin–orbit coupling.", "The remaining notes are on the crystal's structure and ground state.", "The ground state's two gaps alone don't show whether spin–orbit coupling has inverted the bands."], "caution": "Some of these results are doubtful; see the notes after them.", "structure": {"cell": {"a": 4.138, "c": 33.705}, "sites": [["Mg", "1a", 0, 0, 0], ["Mg", "1a", 0, 0, 0.1949], ["Hg", "1a", 0, 0, 0.3927], ["Hg", "1a", 0, 0, 0.596], ["Hg", "1a", 0, 0, 0.7995], ["Hg", "1b", "1/3", "2/3", 0.0954], ["Hg", "1b", "1/3", "2/3", 0.2905], ["Hg", "1b", "1/3", "2/3", 0.4943], ["Hg", "1b", "1/3", "2/3", 0.6977], ["Hg", "1b", "1/3", "2/3", 0.901], ["S", "1a", 0, 0, 0.1221], ["S", "1a", 0, 0, 0.3169], ["S", "1a", 0, 0, 0.5203], ["S", "1a", 0, 0, 0.7237], ["S", "1a", 0, 0, 0.9272], ["S", "1b", "1/3", "2/3", 0.0196], ["S", "1b", "1/3", "2/3", 0.2145], ["S", "1b", "1/3", "2/3", 0.4185], ["S", "1b", "1/3", "2/3", 0.622], ["S", "1b", "1/3", "2/3", 0.8254]], "relaxed_in": "r²SCAN+rVV10", "starting_structure": "a calculated one from the Alexandria database"}, "values": {"conductivity_W_per_m_K": null}, "ground_state": {"method": "r²SCAN+rVV10", "program": "dft", "energy_above_hull_meV_per_atom": 52, "magnetic_order": "none"}, "notes_on_the_results": {"notes": ["The conductivity isn't settled, since in displacements as large as thermal motion's at 600 K the cubic forces are 38.7% of the harmonic ones, and we trust force constants of the lattice at rest only up to 30%. The fitted force constants give no imaginary phonon.", "Its phonons' widths are on average 33.6% of their frequencies, counting none as over 100%, where we trust this perturbation theory only up to 8%. Without four-phonon scattering, whose calculated rates are unsure once they are so high, the mean width would be 9.8%. The solution itself came to 0.61 W/(m K), as a mean over directions. That and the figures below may be far off, and count as no values. In our tests, crystals that were too anharmonic mostly came out at 0.4 to 0.9 times their measured conductivities, but CuI at 4 times. The force constants were fitted to the forces in 70 randomly displaced supercells, without the long-range forces of Born charges, for which the crystal's gap in r²SCAN+rVV10 is too narrow.", "By direction, the solution came to 0.73 W/(m K) in the plane of a and b, and 0.38 along c.", "The heat capacity is 1.63 MJ/(m³ K). In displacements as large as classical thermal motion's, the cubic forces are 39% of the harmonic ones. The strongest bonds set that figure, which says little of a loosely held atom. Over all the modes, most of which carry little heat, the phonons' widths are on average 33.6% of their frequencies, and would be 9.8% without four-phonon scattering. Four-phonon collisions make 41% of the scattering of those that carry the heat.", "Half of the heat is carried by phonons below 109 cm⁻¹, and nine tenths below 186, in a spectrum that reaches 370. Half is carried by free paths of over 3.9 nm, in modes that hold 1.8% of the heat capacity. Half is carried by phonons that are faster than 2.7 km/s, and half by those that live longer than 1.4 ps. These medians follow whichever modes still carry the heat, so more scattering can raise them.", "By frequency, in steps of 25 cm⁻¹ from zero, the shares of the heat are 14, 5, 8, 8, 33, 18, 3, 2, 2 and 2%, with 4% above 250. By branch, counted from the lowest at each wavevector, the first 6 carry 4, 4, 1, 1, 3 and 0%, and the other 54 together 87%.", "These are the 8 modes with the largest shares of the heat on this mesh of 363 wavevectors, each with its number of equivalent wavevectors, its frequency, speed and lifetime, and their joint share: branch 5 at q = (0, 0, 1/3), ×2, 12 cm⁻¹, 3.7 km/s, 23 ps, 2.6%; branch 27 at q = (1/11, 1/11, 1/3), ×12, 103 cm⁻¹, 4.7 km/s, 1.4 ps, 2.5%; branch 28 at q = (1/11, 1/11, 1/3), ×12, 109 cm⁻¹, 4.5 km/s, 1.4 ps, 2.3%; branch 1 at q = (1/11, 0, 0), ×6, 9 cm⁻¹, 1.2 km/s, 10 ps, 1.4%; branch 26 at q = (4/11, 2/11, 0), ×12, 138 cm⁻¹, 3.1 km/s, 1.6 ps, 1.3%; branch 28 at q = (1/11, 1/11, 0), ×6, 109 cm⁻¹, 4.5 km/s, 1.6 ps, 1.3%; branch 27 at q = (0, 2/11, 1/3), ×6, 115 cm⁻¹, 4.7 km/s, 1.5 ps, 1.3%; branch 2 at q = (0, 1/11, 1/3), ×6, 12 cm⁻¹, 1.4 km/s, 9.1 ps, 1.3%. The modes nearest Γ also stand for the longer waves that the mesh misses, so their shares, and those of the lowest frequencies, depend on the mesh. The four-phonon rates are sampled at random, so the lifetime and share of a mode that is scattered mostly that way can be far off.", "It would be 99% higher without four-phonon scattering, 1% higher with one isotope of each element, and the same by relaxation times, which treat every collision as resisting the flow. The rise without four-phonon scattering is more than those collisions' share suggests, partly since it rests on modes with little other scattering, which are sampled coarsely. Tunnelling between modes gives 41% of it, or 0.25 W/(m K), which is left out of the shares of the heat above. In grains of 100 nm, whose walls scatter every phonon, it is 0.59 W/(m K), or 97% as much. That includes 0.25 W/(m K) of tunnelling, which was calculated again with the walls' scattering added to the modes' widths. Of the heat in those grains, tunnelling aside, half is carried below 109 cm⁻¹ and nine tenths below 193, and the lowest three branches carry 8%. With tunnelling, the conductivity within such a grain is 0.71 W/(m K) along a, 0.71 along b and 0.36 along c. Tunnelling isn't calculated again for the mean values without four-phonon scattering and with one isotope of each element, but is held at 0.25 W/(m K).", "By the fitted force constants, the lowest optical mode at Γ is 12 cm⁻¹, moving the atoms mostly perpendicular to c, with 86% of its kinetic energy on Hg (21% on Hg3 and 18% on Hg1) and 13% on S; and the lowest mode of the waves that double the cell, at A, is 6 cm⁻¹, moving the atoms mostly perpendicular to c, with 86% of its kinetic energy on Hg (19% on Hg2 and 18% on Hg6) and 14% on S. Under 40 cm⁻¹ the fit can be off by tens of cm⁻¹, and can hide a weak instability. A mode can be low because its atoms are heavy, so these shares needn't show which atom is held most loosely.", "At 600 K its phonons are strongly damped. Heat then also shifts their frequencies, which is left out, and can change the value by a third or more. This cell is nearly made up of copies of a smaller one, whose branches it folds together, so tunnelling's share isn't settled. In our test, on structures that a learned potential relaxed and with its forces, practically pure MgO, Si and AlN in cells of 16 to 64 atoms got 11 to 25% less conductivity than in their own cells, and up to 22% of it counted as tunnelling, against under 1%.", "Its harmonic spectrum, by frozen waves, leaves it unsettled whether any mode is imaginary.", "The remaining notes are on the crystal's structure and ground state.", "In r²SCAN+rVV10, a gap as narrow as this crystal's is often half the real one, or less."]}, "run_times": {"this_property": ["Drawing of randomly displaced supercells: 2 s on 4 vCPUs (AMD EPYC).", "r²SCAN+rVV10 single point, 74 runs: from 30 s (60 atoms, 16 k-points) to 2.0 min (100 atoms, 12 k-points) on 16 vCPUs, summing to 77 min.", "phono3py and FourPhonon, phonon Boltzmann transport with three-phonon scattering and randomly sampled four-phonon processes, after a fit of force constants to given forces (20 atoms, 363 three-phonon q-points): 6.8 min on 16 vCPUs (AMD EPYC).", "Together these used 22 vCPU-hours."]}}